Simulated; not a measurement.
{"formula": "La2Ir4SbAs3", "space_group": "P-4m2", "property": "relaxed structure and formation energy", "method": {"name": "r²SCAN", "program": "our DFT code", "known_error": "On compounds other than oxides and halides in our tests, it missed measured formation enthalpies by 0.06 eV per atom and volumes by 1.6% on average. Its competing phases and elements may have used any of our builds. Put on one zero, their energies agreed within 0.13 meV per atom in nine of ten, but about one magnetic run in fifty ended in another state."}, "notes": ["A learned potential took the relaxation's first steps, and DFT finished it. No distortion of lower symmetry was looked for, except any that an order of spins or orbitals brings, so the crystal may be unstable against one.", "The values with spin–orbit coupling rest on a further run, with no atom moved. All the others leave it out. In our tests on six compounds, our DFT code and VASP differed by 0.01 eV per atom on average in the coupling's effect on the formation energy.", "The hull is built from a list of measured and predicted phases of these elements, in the same method. Most of those were relaxed by a learned potential and then loosely by DFT, which in a few left the potential's cell as it was.", "In our tests the cohesive energies of 22 transition metals missed by 0.4 eV per atom on average, and a compound carries its elements' errors in proportion.", "The states at the Fermi level are averaged over about 0.1 eV.", "A label such as Ir1 counts that element's sites, in the structure's order.", "Our list of phases has no other structure of this formula, so none was compared."], "structure": {"cell": {"a": 4.315, "c": 10.445}, "sites": [["La", "2g", 0, 0.5, 0.2418], ["Ir", "1a", 0, 0, 0], ["Ir", "1b", 0.5, 0.5, 0], ["Ir", "2g", 0, 0.5, 0.6329], ["Sb", "1c", 0.5, 0.5, 0.5], ["As", "1d", 0, 0, 0.5], ["As", "2g", 0, 0.5, 0.8659]], "relaxed_in": "r²SCAN", "before_relaxation": {"source": "a calculated one from the Alexandria database", "space_group": "P-4m2", "cell": {"a": 4.308, "c": 10.648}, "sites": [["La", "2g", 0, 0.5, 0.2405], ["Ir", "1a", 0, 0, 0], ["Ir", "1b", 0.5, 0.5, 0], ["Ir", "2g", 0, 0.5, 0.6367], ["Sb", "1c", 0.5, 0.5, 0.5], ["As", "1d", 0, 0, 0.5], ["As", "2g", 0, 0.5, 0.8663]]}}, "values": {"formation_energy_eV_per_atom": -0.802, "energy_above_hull_meV_per_atom": 91, "cohesive_energy_eV_per_atom": 5.55, "band_gap_eV": 0.0, "states_at_fermi_level_per_eV_per_atom": 0.44, "unenhanced_sommerfeld_coefficient_mJ_per_K2_per_mol_of_atoms": 1.05, "density_g_per_cm3": 11.9, "volume_Å3_per_atom": 19.45, "magnetic_order": "none", "formation_energy_with_spin_orbit_eV_per_atom": -0.788, "band_gap_with_spin_orbit_eV": 0.0, "states_at_fermi_level_with_spin_orbit_per_eV_per_atom": 0.53, "dimensions_of_bonding": 3, "is_polar": false, "nearest_neighbours_Å": {"Ir–As": 2.43, "Ir–Sb": 2.57, "La–As": 3.25}, "neighbours": {"La": "6 As (4 at 3.25 and 2 at 3.45 Å), 8 Ir at 3.32 Å and 2 Sb at 3.45 Å [LaAs₆ trigonal prism; 1 more As at 3.93 Å]", "Ir1 and Ir2": "4 As at 2.57 Å, 4 Ir at 3.05 Å and 4 La at 3.32 Å [IrAs₄ tetrahedron, angles 107 to 114°]", "Ir3": "3 As (1 at 2.43 and 2 at 2.57 Å), 2 Sb at 2.57 Å and 4 La at 3.32 Å", "Sb": "4 Ir at 2.57 Å, 4 As at 3.05 Å and 4 La at 3.45 Å", "As1": "4 Ir at 2.57 Å, 4 Sb at 3.05 Å and 4 La at 3.45 Å", "As2": "5 Ir (1 at 2.43 and 4 at 2.57 Å) and 4 La at 3.25 Å"}, "lowest_mixture_of_other_formulas": [{"formula": "LaAs", "space_group": "Fm-3m", "share_of_atoms": 0.4, "formation_energy_eV_per_atom": -1.838, "structure_is_from": "the Materials Project"}, {"formula": "IrSbAs", "space_group": "P2_1/c", "share_of_atoms": 0.3, "formation_energy_eV_per_atom": -0.524, "structure_is_from": "Alexandria"}, {"formula": "Ir", "share_of_atoms": 0.3}], "energy_above_that_mixture_meV_per_atom": 91}, "notes_on_the_results": {"notes": ["Through its 6 As, La shares faces with 2 La, edges with 2 La, 9 Ir and 2 Sb, and corners with 8 La (La–As–La 128 to 140°), 10 Ir and 4 Sb. Through their 4 As, Ir1 and Ir2 each share edges with 4 La and 4 Ir, and corners with 8 La and 8 Ir (Ir–As–Ir 114 to 123°). Through its 3 As, Ir3 shares edges with 5 La and 2 Sb, and corners with 2 La, 10 Ir (Ir–As–Ir 107 to 123°) and 4 Sb. Through its 4 As, Sb shares edges with 4 La, 4 Ir and 4 Sb, and corners with 8 La, 8 Ir and 4 Sb (Sb–As–Sb 180°).", "The formation energy is relative to double hcp La, fcc Ir, rhombohedral Sb and black As (not its usual form).", "No lower state came from starting with parallel or opposed spins."]}, "run_times": {"relaxation_and_ground_state": ["The learned potential PET-MAD, first guess at the structure, which DFT may not use (10 atoms): 9 s on 4 vCPUs (AMD EPYC).", "Our DFT code, r²SCAN single point, 9 runs (10 atoms): from 12 s (192 k-points, light settings) to 36 s (432 k-points) on 4 vCPUs (AMD EPYC), summing to 3.1 min.", "Our DFT code, r²SCAN single point, 3 runs (20 atoms, spin-polarised, light settings): from 19 s (98 k-points) to 28 s (128 k-points) on 16 vCPUs (AMD EPYC), summing to 69 s.", "Our DFT code, r²SCAN relaxation (10 atoms, 196 k-points, 6 steps): 35 s on 4 vCPUs (AMD EPYC).", "Our DFT code, r²SCAN relaxation (10 atoms, 432 k-points, 5 steps): 27 s on 16 vCPUs (AMD EPYC).", "Our DFT code, r²SCAN single point with band energies (10 atoms, 256 k-points, bands at 115 k-points): 15 s on 16 vCPUs (AMD EPYC).", "Our DFT code, r²SCAN single point with density of states (10 atoms, 147 k-points, 1,176-point k-mesh for the density of states): 15 s on 16 vCPUs (AMD EPYC).", "Our DFT code, r²SCAN+SOC single point with density of states (10 atoms, 147 k-points, 1,176-point k-mesh for the density of states): 47 s on 16 vCPUs (AMD EPYC).", "Together these used 62 vCPU-minutes."]}}